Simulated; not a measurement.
{"formula": "Lu(CO3)(OH)", "space_group": "P2_12_12_1", "property": "electric field gradients and quadrupole couplings", "method": {"name": "r²SCAN", "program": "dft", "known_error": "In our tests on 74 crystals, 83 quadrupole couplings of various elements lay typically 10% from the measured ones, and within 25% four times in five, though small ones can be far off."}, "notes": ["The gradients are for atoms at rest. Vzz is the tensor's principal value of largest size. A coupling is the size of eQVzz/h, for the isotope's tabulated quadrupole moment Q (Stone, IAEA, INDC(NDS)-0833, 2021). A site's number counts its element's sites in the structure's order.", "Spin–orbit coupling is left out, which can move the gradients at and beside Lu. In our tests it moved some heavy elements' by next to nothing, and Bi's in Bi₂Se₃ by over half.", "Our tests had no ²H. Where water or a CH₃, NH₃ or NH₄ group turns, a measured coupling is an average, and can be far smaller.", "The remaining notes are on the crystal's structure and ground state.", "The gap in r²SCAN is typically 20 to 30% too narrow, by our tests."], "caution": "Some of these results are doubtful; see the notes after them.", "values": {"sites": {"Lu": {"Vzz_1e21_V_per_m2": -24.4, "asymmetry": 0.35, "isotope": "175Lu", "quadrupole_coupling_size_MHz": 2056, "highest_NQR_line_MHz": 435}, "H": {"Vzz_1e21_V_per_m2": 4.14, "asymmetry": 0.04, "isotope": "2H", "quadrupole_coupling_size_MHz": 0.286, "highest_NQR_line_MHz": 0.217}, "C": {"Vzz_1e21_V_per_m2": 3.04, "asymmetry": 0.1}, "O1": {"Vzz_1e21_V_per_m2": 11.8, "asymmetry": 0.16, "Vzz_axis": "towards a neighbouring H", "isotope": "17O", "quadrupole_coupling_size_MHz": 7.29, "highest_NQR_line_MHz": 2.18}, "O2": {"Vzz_1e21_V_per_m2": 10.5, "asymmetry": 0.65, "Vzz_axis": "towards a neighbouring C", "isotope": "17O", "quadrupole_coupling_size_MHz": 6.53, "highest_NQR_line_MHz": 1.83}, "O3": {"Vzz_1e21_V_per_m2": 12.0, "asymmetry": 0.89, "Vzz_axis": "towards a neighbouring C", "isotope": "17O", "quadrupole_coupling_size_MHz": 7.44, "highest_NQR_line_MHz": 2.0}, "O4": {"Vzz_1e21_V_per_m2": 10.9, "asymmetry": 0.77, "Vzz_axis": "towards a neighbouring C", "isotope": "17O", "quadrupole_coupling_size_MHz": 6.77, "highest_NQR_line_MHz": 1.86}}}, "structure": {"cell": {"a": 4.71, "b": 6.871, "c": 8.584}, "sites": [["Lu", "4a", 0.0263, 0.1275, 0.3332], ["H", "4a", 0.1233, 0.2627, 0.0384], ["C", "4a", 0.0118, 0.045, 0.6627], ["O", "4a", 0.0017, 0.8071, 0.3794], ["O", "4a", 0.0395, 0.4398, 0.7184], ["O", "4a", 0.1857, 0.6199, 0.921], ["O", "4a", 0.229, 0.9298, 0.1213]], "relaxed_in": "r²SCAN", "starting_structure": "a guess, made by putting other elements into another crystal's structure, and relaxing or resizing it with learned potentials"}, "ground_state": {"method": "r²SCAN", "program": "dft", "energy_above_hull_meV_per_atom": 0, "magnetic_order": "none"}, "notes_on_the_results": {"notes": ["By Löwdin's projections, O1's p orbital along the axis of Vzz holds 1.49 electrons, and the two across it 1.79 each on average; O3's p orbital along the axis of Vzz holds 1.42 electrons, and the two across it 1.72 each on average; O4's p orbital along the axis of Vzz holds 1.43 electrons, and the two across it 1.71 each on average. These counts move charge from anions to cations, so they compare only between sites with like neighbours, and to about 0.03 electron. In our tests such counts followed large changes of a gradient, but not always those of about 10%.", "Where the asymmetry is near 1, Vzz's sign and axis say little."]}, "run_times": {"this_property": ["r²SCAN single point with electric field gradients (28 atoms, 144 k-points): 20 s on 16 vCPUs (Intel Xeon).", "r²SCAN single point (28 atoms, 144 k-points): 21 s on 16 vCPUs (Intel Xeon).", "Together these used 11 vCPU-minutes."]}}